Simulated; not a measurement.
{"formula": "C7H13N3O3", "space_group": "P-1", "property": "orbital make-up of the electronic states", "method": {"name": "r²SCAN+rVV10, with Löwdin's projections of the states", "program": "our DFT code", "known_error": "In our tests on 61 crystals, our DFT code and VASP agreed within 0.05 eV on a centre and 1 point on a share nine times in ten, but another choice of orbitals often changes a share by 10 to 60% of itself, and typically moves a centre by 0.1 eV, or by 0.3 for an early metal's d and 0.7 for a metal's p."}, "notes": ["Our DFT code projects the states on free atoms' orbitals, made orthogonal by Löwdin's method, and our own script averages over energy, so counts and shares are approximate.", "A shell's centre is the mean energy of the middle 80% of its filled states, over all its element's atoms, and its marks are the means around their 10% and 90% points. Its count includes its share of the bonds, so a formally empty shell has one too.", "What a shell has below the lowest energy that is counted, as in the 2s bands of N, O and F, is left out, so its count can be short.", "Energies are from the valence-band top, and states are counted down to −12 eV. A shell may have gaps between its marks, so its centre is a mean and needn't be a level. Weight in a distant band can pull a mark far out, and the centre too.", "The shares of the highest filled and the lowest empty state are means over any states that are degenerate with them. Those within 0.3 eV can differ, since a flatter band nearby can outweigh that state.", "The rest of the states lies in shells that aren't named, such as most elements' outer s, or in no orbital, as between the atoms.", "The remaining notes are on the crystal's structure and ground state.", "In a crystal of molecules, the gap in r²SCAN+rVV10 was typically 35 to 45% narrower than by G₀W₀ in our tests."], "values": {"filled_shells": {"C 2p": {"electrons_per_atom": 2.6, "centre_eV": -5.21, "lower_mark_eV": -8.6, "upper_mark_eV": -2.8}, "H 1s": {"electrons_per_atom": 0.6, "centre_eV": -5.5, "lower_mark_eV": -9.8, "upper_mark_eV": -1.9}, "O 2p": {"electrons_per_atom": 4.8, "centre_eV": -3.08, "lower_mark_eV": -7.7, "upper_mark_eV": -0.6}, "N 2p": {"electrons_per_atom": 3.6, "centre_eV": -4.76, "lower_mark_eV": -9.8, "upper_mark_eV": -0.2}}, "shares_within_0.3_eV_of_the_valence_band_top_percent": {"N 2p": 47, "O 2p": 35, "H 1s": 10, "C 2p": 6, "the rest": 2}, "shares_within_0.3_eV_of_the_conduction_band_bottom_percent": {"C 2p": 42, "N 2p": 26, "H 1s": 15, "the rest": 16}, "shares_of_the_highest_filled_state_percent": {"O 2p": 42, "N 2p": 41, "H 1s": 9, "C 2p": 5, "the rest": 2}, "shares_of_the_lowest_empty_state_percent": {"C 2p": 30, "H 1s": 27, "N 2p": 17, "the rest": 26}}, "structure": {"cell": {"a": 7.231, "b": 8.174, "c": 7.954, "alpha": 107.73, "beta": 109.19, "gamma": 96.04}, "sites": [["C", "2i", 0.0341, 0.3895, 0.2384], ["C", "2i", 0.1074, 0.6879, 0.3089], ["C", "2i", 0.1227, 0.1273, 0.766], ["C", "2i", 0.251, 0.4477, 0.8393], ["C", "2i", 0.2583, 0.4668, 0.3578], ["C", "2i", 0.2774, 0.2617, 0.7567], ["C", "2i", 0.4298, 0.0692, 0.2214], ["H", "2i", 0.0031, 0.3179, 0.0875], ["H", "2i", 0.0369, 0.6976, 0.7093], ["H", "2i", 0.1262, -0.0063, 0.686], ["H", "2i", 0.1553, 0.1367, 0.9138], ["H", "2i", 0.2016, 0.9421, 0.3389], ["H", "2i", 0.2606, 0.2327, 0.6083], ["H", "2i", 0.2857, 0.4884, 0.9935], ["H", "2i", 0.2936, 0.4774, 0.5061], ["H", "2i", 0.3535, 0.3906, 0.3017], ["H", "2i", 0.3483, 0.5447, 0.818], ["H", "2i", 0.3731, 0.8952, 0.9703], ["H", "2i", 0.414, 0.7386, 0.4458], ["H", "2i", 0.4283, 0.2511, 0.8344], ["O", "2i", 0.3224, 0.9172, 0.0783], ["O", "2i", 0.3829, 0.1062, 0.366], ["O", "2i", 0.4335, 0.8346, 0.7948], ["N", "2i", 0.0435, 0.4503, 0.7397], ["N", "2i", 0.0797, 0.8465, 0.3163], ["N", "2i", 0.2861, 0.6433, 0.3472]], "relaxed_in": "r²SCAN+rVV10", "starting_structure": "a measured one from the Crystallography Open Database"}, "ground_state": {"method": "r²SCAN+rVV10", "program": "our DFT code", "energy_above_hull_meV_per_atom": 117, "magnetic_order": "none"}, "notes_on_the_results": {"notes": ["The remaining notes are on the crystal's structure and ground state.", "Its volume ends 6% smaller than in the measured structure from which it began. The calculation leaves out thermal and zero-point expansion."]}, "run_times": {"this_property": ["Our DFT code, r²SCAN+rVV10 single point with density of states (52 atoms, 4×4×4 k-mesh, 576-point k-mesh for the density of states): 67 s on 16 vCPUs (AMD EPYC)."]}}